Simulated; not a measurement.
{"formula": "Ca0.746La0.254", "space_group": "Fm-3m", "property": "random alloy", "of": {"alloy": "Ca1-xLax", "x": 0.254}, "method": {"name": "r²SCAN on a special quasirandom cell of 63 atoms, at 0 K and without the entropy of mixing", "program": "The DFT code, and icet 4.0 for the arrangement", "known_error": "In our tests on eight alloys of two metals, the mixing energy missed the measured or fitted one by 17 meV per atom on average, and by 48 in Cu–Au."}, "notes": ["Neither end member was found to have moments, and the cell was calculated without spin.", "The distances are means over each shared site's 12 nearest atoms.", "The formation energy is relative to fcc Ca and double hcp La."], "caution": "Some of these results are doubtful; see the notes after them.", "values": {"mixing_energy_meV_per_atom": 60.4, "interaction_parameter_eV_per_shared_site": 0.319, "formation_energy_eV_per_atom": 0.063, "density_g_per_cm3": 2.6, "volume_Å3_per_atom": 41.63, "volume_above_vegards_law_percent": 0.3, "mean_nearest_neighbour_distances_Å": {"Ca–Ca": 3.9, "Ca–La": 3.92, "La–La": 3.68}}, "structure": {"cell": {"a": 5.502}, "sites": [[{"Ca": 0.746, "La": 0.254}, "4a", 0, 0, 0]], "relaxed_in": "r²SCAN", "starting_structure": "one between the relaxed Ca and La, both begun in the structure of Ca, which is a measured one from the Crystallography Open Database"}, "ground_state": {"method": "r²SCAN", "program": "dft", "energy_above_hull_meV_per_atom": 63}, "notes_on_the_results": {"notes": ["By a learned potential, La would distort in this structure and gain 35 meV per atom. Its energy and volume leave that out, while the alloy's cell was free to distort, so the mixing energy may be too low, and the departure from Vegard's law may be the distortion's.", "The mixing energy takes the end members on the cell's own k-points, and would be 60.0 meV per atom with them on their usual meshes. In our tests on small cells of metals, the k-points left errors of up to 4 meV per atom in the mixing energy.", "The structure is the supercell's average, in Ca's symmetry, and the atoms lie up to 0.38 Å from its sites. A learned potential took the relaxation's first steps, and DFT finished it."]}, "run_times": {"this_property": ["r²SCAN single point (1 atom, 6×6×6 k-mesh, spin-polarised): 5 s on 4 vCPUs (AMD EPYC).", "r²SCAN relaxation, 3 runs (1 atom): from 7 s to 10 s (both of those: 13×13×13 k-mesh, spin-polarised, 2 steps) on 4 vCPUs (AMD EPYC), summing to 24 s.", "r²SCAN single point with band energies (1 atom, 1,024 k-points, bands at 177 k-points): 5 s on 4 vCPUs (AMD EPYC).", "The learned potential PET-MAD, first guess at the structure, which DFT may not use (1 atom): 13 s on 4 vCPUs (AMD EPYC).", "r²SCAN single point, 6 runs (1 atom): from 4 s (11×11×11 k-mesh, light settings) to 31 s (3,024 k-points) on 4 vCPUs (AMD EPYC), summing to 81 s.", "r²SCAN single point (63 atoms, 48 k-points): 6.9 min on 16 vCPUs (AMD EPYC).", "r²SCAN relaxation, 5 runs (1 atom): from 4 s (1,024 k-points, 2 steps) to 13 s (8×8×8 k-mesh, spin-polarised, 8 steps) on 4 vCPUs (AMD EPYC), summing to 45 s.", "r²SCAN relaxation (63 atoms, 3×3×3 k-mesh, 6 steps): 9.1 min on 16 vCPUs (AMD EPYC).", "r²SCAN single point with band energies (1 atom, 11×11×11 k-mesh, bands at 182 k-points): 5 s on 4 vCPUs (AMD EPYC).", "The learned potential PET-MAD, relaxations of the shaken end members, with the choice of their supercell (63 atoms): 2.7 min on 4 vCPUs (AMD EPYC).", "icet and the learned potential PET-MAD, search for a special quasirandom structure, and its relaxation to start DFT from (63 atoms): 32 s on 4 vCPUs (Intel Xeon).", "Together these used 4.7 vCPU-hours.", "Its runs, timed or not, include those on its pure end members."]}}